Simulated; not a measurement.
{"series": "Loss of H from SnHₙCl₄₋ₙ as a radical, in the gas", "what_changes": "the number of H ligands, n", "about": "These values are gathered from the members' own records, and the series may have further members that aren't given here. A pair of members is compared in the methods that have both. The methods disagree on it if two put it in opposite orders, each by more than any stated margin, and it's otherwise too close to tell if one is within that margin. Signs are counted likewise. A percentage is null where the mean size is within the margin. Agreement between methods doesn't show that they're right.", "quantities": [{"quantity": "the reaction's enthalpy at 298 K, in kJ/mol", "methods_and_checks": ["Single points, in Gaussian bases, on PBE0-D3(BJ) structures, with shared vibrational and spin–orbit terms. CCSD(T) is in a triple-zeta basis, with MP2's correction to quadruple zeta. A member may never have been made. The check that follows covers only the members that are marked as within it. On 36 measured main-group bond enthalpies (nearly all to H, halogens or alkyls, and none of them to Ga or In), ωB97M-V is off by a mean of 10 kJ/mol (3.1%), and passes the marks that were set beforehand."], "members": [{"member": "SnHCl3", "note": "It's within the check.", "ωB97M-V": 292.2, "PBE0-D3(BJ)": 277.4, "r²SCAN-D4": 275.9, "ωB97M(2)": 296.1, "CCSD(T)": 296.7}, {"member": "SnH2Cl2", "note": "It's within the check.", "ωB97M-V": 300.6, "PBE0-D3(BJ)": 287.2, "r²SCAN-D4": 285.5, "ωB97M(2)": 304.3, "CCSD(T)": 305.1}, {"member": "SnH3Cl", "note": "It's within the check.", "ωB97M-V": 310.4, "PBE0-D3(BJ)": 298.8, "r²SCAN-D4": 298.3, "ωB97M(2)": 313.9, "CCSD(T)": 314.4}], "agreement": {"margin": 4.0, "all methods": {"on_each_member's_sign": {"agree": 3, "disagree": 0}, "on_each_pair's_order": {"agree": 3, "disagree": 0}}, "PBE0-D3(BJ) against ωB97M-V": {"on_each_member's_sign": {"agree": 3, "disagree": 0}, "on_each_pair's_order": {"agree": 3, "disagree": 0}, "mean_difference": -13.3, "mean_absolute_difference_as_percent_of_the_mean_size": 4.4, "mean_absolute_difference_in_changes_between_members_as_percent_of_their_mean_size": 17.6}, "r²SCAN-D4 against ωB97M-V": {"on_each_member's_sign": {"agree": 3, "disagree": 0}, "on_each_pair's_order": {"agree": 3, "disagree": 0}, "mean_difference": -14.5, "mean_absolute_difference_as_percent_of_the_mean_size": 4.8, "mean_absolute_difference_in_changes_between_members_as_percent_of_their_mean_size": 23.1}, "ωB97M(2) against ωB97M-V": {"on_each_member's_sign": {"agree": 3, "disagree": 0}, "on_each_pair's_order": {"agree": 3, "disagree": 0}, "mean_difference": 3.7, "mean_absolute_difference_as_percent_of_the_mean_size": 1.2, "mean_absolute_difference_in_changes_between_members_as_percent_of_their_mean_size": 2.2}, "CCSD(T) against ωB97M-V": {"on_each_member's_sign": {"agree": 3, "disagree": 0}, "on_each_pair's_order": {"agree": 3, "disagree": 0}, "mean_difference": 4.33, "mean_absolute_difference_as_percent_of_the_mean_size": 1.4, "mean_absolute_difference_in_changes_between_members_as_percent_of_their_mean_size": 2.7}}}, {"quantity": "the length of the bond that breaks, in Å", "methods_and_checks": ["Relaxed in PBE0-D3(BJ), in the DFT code. On 33 measured gas-phase bond lengths, PBE0-D3(BJ) is off by a mean of 0.009 Å (0.5%), and passes the marks that were set beforehand."], "members": [{"member": "SnHCl3", "PBE0-D3(BJ)": 1.694}, {"member": "SnH2Cl2", "PBE0-D3(BJ)": 1.697}, {"member": "SnH3Cl", "PBE0-D3(BJ)": 1.702}]}]}